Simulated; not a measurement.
{"formula": "Ba2NpSnS6", "space_group": "P2_1/c", "property": "orbital make-up of the electronic states", "method": {"name": "r²SCAN+rVV10, with Löwdin's projections of the states", "program": "our DFT code", "known_error": "In our tests on 61 crystals, our DFT code and VASP agreed within 0.05 eV on a centre and 1 point on a share nine times in ten, but another choice of orbitals often changes a share by 10 to 60% of itself, and typically moves a centre by 0.1 eV, or by 0.3 for an early metal's d and 0.7 for a metal's p."}, "notes": ["Our DFT code projects the states on free atoms' orbitals, made orthogonal by Löwdin's method, and our own script averages over energy, so counts and shares are approximate.", "A shell's centre is the mean energy of the middle 80% of its filled states, over all its element's atoms, and its marks are the means around their 10% and 90% points. Its count includes its share of the bonds, so a formally empty shell has one too.", "Energies are from the valence-band top, and states are counted down to −12 eV, or −17 for Ba 5p, Np 6d, Sn 5s, Sn 5p and S 3p. A shell may have gaps between its marks, so its centre is a mean and needn't be a level. Weight in a distant band can pull a mark far out, and the centre too.", "In reality the 5f states of Np are much changed by spin–orbit coupling and by correlation, which are left out, so their figures are only a rough guide.", "The shares of the highest filled and the lowest empty state are means over any states that are degenerate with them. Those within 0.3 eV can differ, since a flatter band nearby can outweigh that state.", "The rest of the states lies in shells that aren't named, such as most elements' outer s, or in no orbital, as between the atoms. Most metals' empty p shells aren't projected on, so their neighbours' counts and shares take in part of that weight.", "The empty d shell of Ba is projected on for the shares, and not for the counts.", "The d shells of Ba and Np are wide enough to take in part of the neighbours' states, so their weight in the filled states can be too high.", "These states are calculated without spin–orbit coupling, which would split Ba 5p and Sn 5p.", "The remaining notes are on the crystal's structure and ground state.", "A partly filled 5f shell has several states in r²SCAN, and a calculation can end in one that is up to 0.1 eV per atom above the lowest, with another gap and another ranking of the magnetic orders.", "The ground state's moments on neptunium are the spins alone, without the orbital moments that spin–orbit coupling brings. The real moments on neptunium, and their order, may be quite different, or they may vanish.", "r²SCAN puts the filled 5f levels of neptunium too high and the empty ones too low, so the real gap may be much wider than r²SCAN's.", "r²SCAN+rVV10 can choose the wrong magnetic order, or give one to a crystal that really has none."], "values": {"filled_shells": {"Ba 5p": {"electrons_per_atom": 6.0, "centre_eV": -12.13, "lower_mark_eV": -12.9, "upper_mark_eV": -11.3}, "Np 6d": {"electrons_per_atom": 2.5, "centre_eV": null, "lower_mark_eV": null, "upper_mark_eV": -1.7}, "Np 5f": {"electrons_per_atom": 4.0, "centre_eV": -0.79, "lower_mark_eV": -2.0, "upper_mark_eV": -0.2}, "Sn 5s": {"electrons_per_atom": 1.1, "centre_eV": -8.35, "lower_mark_eV": -13.4, "upper_mark_eV": -6.0}, "Sn 5p": {"electrons_per_atom": 2.0, "centre_eV": null, "lower_mark_eV": null, "upper_mark_eV": -3.2}, "S 3p": {"electrons_per_atom": 4.8, "centre_eV": -1.99, "lower_mark_eV": -4.2, "upper_mark_eV": -0.8}}, "shares_within_0.3_eV_of_the_valence_band_top_percent": {"Np 5f": 66, "S 3p": 29, "Ba 5d": 2, "the rest": 1}, "shares_within_0.3_eV_of_the_conduction_band_bottom_percent": {"Np 5f": 58, "S 3p": 16, "Sn 5s": 13, "Np 6d": 4, "Ba 5d": 4, "the rest": 5}, "shares_of_the_highest_filled_state_percent": {"Np 5f": 56, "S 3p": 40, "Ba 5d": 3, "the rest": 1}, "shares_of_the_lowest_empty_state_percent": {"Np 5f": 73, "Sn 5s": 10, "S 3p": 9, "Ba 5d": 5, "the rest": 4}, "other_spins_edge_below_the_valence_band_top_eV": 0.53, "other_spins_edge_above_the_conduction_band_bottom_eV": 0.27, "top_and_bottom_have_opposite_spins": false}, "structure": {"cell": {"a": 7.101, "b": 7.247, "c": 12.361, "beta": 124.75}, "sites": [["Ba", "4e", 0.2664, 0.0584, 0.7517], ["Np", "2a", 0, 0, 0], ["Sn", "2d", 0.5, 0, 0.5], ["S", "4e", 0.179, 0.0074, 0.2552], ["S", "4e", 0.2485, 0.6992, 0.0394], ["S", "4e", 0.3402, 0.2093, 0.0386]], "relaxed_in": "r²SCAN+rVV10", "starting_structure": "a calculated one from the Alexandria database"}, "ground_state": {"method": "r²SCAN+rVV10", "program": "our DFT code", "energy_above_hull_meV_per_atom": 37, "magnetic_order": "ferromagnetic"}, "notes_on_the_results": {"notes": ["Part of Np 6d lies far down, among the s bands, which pull its lower mark down to −12.3 eV, and can pull its centre too, which comes out at −4.38 eV, so neither is given as a value.", "Part of Sn 5p lies far down, among the s bands, which pull its lower mark down to −12.6 eV, and can pull its centre too, which comes out at −6.37 eV, so neither is given as a value.", "The highest energy at which Ba 5p holds most of the states is −11.85 eV, with no empty range between that and the next filled states."]}, "run_times": {"this_property": ["Our DFT code, r²SCAN+rVV10 single point with density of states, 2 runs (20 atoms, 48 k-points, 384-point k-mesh for the density of states, spin-polarised): 10 to 11 min each on 16 vCPUs (Intel Xeon).", "Of these, the runs added for the analysis of the shells (methods run: r²SCAN+rVV10) used 3.0 vCPU-hours.", "Of these, the runs added for the analysis of the band edges (methods run: r²SCAN+rVV10) used 2.7 vCPU-hours.", "A calculation may also rest on runs that weren't added for it."]}}